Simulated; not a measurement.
{"step": "Mo(cyclo[CCHCHCHCH])(Cp)* → Mo(Cp)* + cyclo[CCHCHCHCH]*", "abbreviations": {"Cp": "cyclopentadienyl, C5H5"}, "face": "tetragonal MoSi₂(110)", "about": "Part of a network of reactions for the thermal atomic layer deposition of MoSi2 on itself. The slab was cut from the crystal at rev-vdW-DF2's lattice (a = 3.215, c = 7.867 Å), and is 6.8 Å thick, with its lowest 50% of atoms held and Mo and Si outermost. In rev-vdW-DF2 its surface energy is 8% above that of the lowest face that was tried, (112), at chemical potentials midway between those of the film's equilibria with its two neighbouring solids. In rev-vdW-DF2's tests of this slab with Cl, CO and an adatom, a finer k-mesh than the energies' moved an energy of adsorption by up to 0.005 eV (0.2%), a wider cell (where the site was the same) by 0.007 eV (0.3%), and more held layers by 0.04 eV (2.1%), where the percentages are of those energies' mean size. The film is taken to be this form of the crystal, though it may grow in another, or be amorphous.", "method": "Plane-wave PAW DFT in our DFT code. rev-vdW-DF2 made the structures and vibrations, from starts that learned potentials proposed, and r²SCAN+rVV10, optB88-vdW and RPBE are single points on those structures. optB88-vdW is close kin to rev-vdW-DF2, so their agreement shows little, and RPBE has no dispersion, so it binds large fragments too weakly. A star marks what is adsorbed. Each fragment is alone in its cell on a clean face, where a film that grows is crowded and rough. Energies are electronic, with no zero-point energy unless they say so. The slab is Mo36Si72, with its lowest 54 atoms held, in a cell of 1.61 nm² by 25 Å, with a dipole correction. Its k-mesh is 2×2 shifted for structures and 3×3 shifted for energies, which are extrapolated from a Gaussian smearing of 0.2 eV. Each energy had a search for lower electronic states. rev-vdW-DF2's also tested for a magnet, and the other methods have spin only where it found one. Wavenumbers are with the slab held still, so by the reduced mass the stretch of a bond to one of its atoms is too low, by up to about half where that atom is much the lighter. Reactants and products are each at their lowest found, and apart, from runs that aren't among those timed here. Atoms count as bonded within 1.22 times the sum of their covalent radii plus 0.1 Å, and hollows of different stacking aren't told apart.", "search": "The learned potential PET-MAD began 32 scans, and refined the lowest, which it also tried at 24 other places. Another learned potential climbed from 32 copies of the lowest tops. DFT tried 1 of the lowest paths, and a lower one may exist. Moves between sites and conformers are taken to be faster than the step. One calculator jumped between all these structures, which is the likely cause of any warning on its trajectory's energy.", "known_errors": ["Against 15 barriers of small molecules on Ru, Rh, Ir and NiAl, derived from measurements (three are those of functionals that match molecular beams, one of them RPBE), the mean absolute error was 0.41 eV (46% of the mean size) in rev-vdW-DF2, 0.50 (55%) in r²SCAN+rVV10, 0.35 (39%) in optB88-vdW and 0.16 (18%) in RPBE. On average rev-vdW-DF2 put the 7 from the gas 0.56 eV (77%) too low, the 5 splittings on the surface 0.29 eV (31%) too low and the 3 recombinations 0.28 eV (22%) too high. In rev-vdW-DF2, 29 differences between them of over 0.2 eV (0.87 on average) were 58% off, and 86% had the right sign. So rev-vdW-DF2 missed our pass mark (0.2 eV and 25%, with differences under 50% off and 85% right in sign). RPBE met it. Trends between faces are barely tested. No measured case had a halogen, a precursor or a large ligand, or was on Mo or a silicide.", "In all 26 whole reactions that were checked against tabulated enthalpies (of metal halides, carbonyls and RuO₄), all four methods put the way from the gaseous precursor to the film too far uphill, by a mean 1.6 to 1.9 eV a molecule (47% to 57% of the mean size). Their spread doesn't show this error, and how it's shared among the steps is unknown.", "A random 162 steps were searched again on PET-MAD alone, about three times as hard and from another seed. In rev-vdW-DF2 its top was over 0.1 eV lower (about 14% of a typical barrier) in 24, and that much higher in 11. Only 10 of the lower ones were converged saddles that lead to the products, and those were at most 0.5 eV lower.", "As a test of the program alone, VASP made r²SCAN+rVV10 single points on the same structures for 1099 steps of smaller fragments without spin. Its barriers differed from our DFT code's by a mean 0.004 eV (0.6% of their mean size), and by at most 0.03."], "outcome": "The top is a saddle that was converged on DFT's forces, with a negative curvature along its mode. DFT relaxations from its two sides gave the structures before and after it. Those could stop at 0.05 eV/Å, so either may be a shelf and no true minimum.", "top_above_the_reactants_eV": {"rev-vdW-DF2": 0.82, "r²SCAN+rVV10": 0.8, "optB88-vdW": 0.81, "RPBE": 0.85, "range": "0.05 eV, 6% of their mean size (0.02 eV without RPBE)"}, "reaction_energy_eV": {"rev-vdW-DF2": 0.27, "r²SCAN+rVV10": 0.25, "optB88-vdW": 0.21, "RPBE": 0.11, "range": "0.16 eV, 76% of their mean size (0.06 eV without RPBE)", "signs": "agree"}, "rates": {"about": "By transition-state theory, at kT/h over the highest in free energy of the top and the two sides, with no tunnelling, diffusion or count of equivalent paths. Where two fragments meet, a constant is per site, and is to be multiplied by both coverages. The adsorbate's atoms vibrate harmonically on a rigid slab, with imaginary modes and those under 50 cm⁻¹ raised to that, which understates the entropy of what is loosely bound.", "°C": [200, 300, 400], "forward": {"rev-vdW-DF2_zero_point_change_to_the_top_eV": -0.12, "rev-vdW-DF2_prefactor_over_the_top_at_300_°C_per_s": "4.2e+12", "log10_rate_constant_per_s": {"rev-vdW-DF2": [5.1, 6.4, 7.4], "r²SCAN+rVV10": [5.3, 6.6, 7.6], "optB88-vdW": [5.2, 6.5, 7.5], "RPBE": [4.8, 6.2, 7.2], "range": [0.5, 0.4, 0.4], "range_without_RPBE": [0.2, 0.2, 0.2]}}, "backward": {"rev-vdW-DF2_zero_point_change_to_the_top_eV": -0.12, "rev-vdW-DF2_prefactor_over_the_top_at_300_°C_per_s": "2.5e+12", "log10_rate_constant_per_s": {"rev-vdW-DF2": [7.7, 8.6, 9.2], "r²SCAN+rVV10": [7.7, 8.6, 9.2], "optB88-vdW": [7.2, 8.2, 8.9], "RPBE": [5.7, 6.9, 7.8], "range": [2.0, 1.7, 1.4], "range_without_RPBE": [0.5, 0.4, 0.3]}}}, "in_rev-vdW-DF2": {"apart": {"Mo(cyclo[CCHCHCHCH])(Cp)*": "Mo to 2 Mo and 2 Si; C to 1 Mo and 1 Si; C to 1 Mo (×4)", "Mo(Cp)*": "Mo to 1 Mo and 3 Si", "cyclo[CCHCHCHCH]*": "C to 1 Mo and 1 Si; C to 1 Mo (×4)"}, "along_the_path": {"before": {"eV_against_the_top_on_the_structures_mesh": -0.71, "parting_Mo1–C12_Å": 2.15, "bonded": "Mo to 2 Mo and 2 Si; C to 1 Mo (×2); H to 1 Mo; C to 1 Si"}, "top": {"eV_against_the_top_on_the_structures_mesh": 0.0, "parting_Mo1–C12_Å": 2.9, "bonded": "Mo to 2 Mo and 2 Si; C to 1 Mo and 1 Si (×2); C to 1 Mo"}, "after": {"eV_against_the_top_on_the_structures_mesh": 0.0, "parting_Mo1–C12_Å": 3.0, "bonded": "Mo to 2 Mo and 2 Si; C to 1 Mo (×2); C to 1 Mo and 1 Si (×2)"}}, "at_the_top": {"bonds_to_the_slab_Å": {"Mo1–Si(s)": [2.4, 2.4], "Mo1–Mo(s)": [2.6, 3.29], "C12–Si(s)": [2.23], "C12–Mo(s)": [2.27], "C13–Si(s)": [2.05], "C13–Mo(s)": [2.56], "C15–Mo(s)": [2.48]}, "own_bonds_Å": {"Mo1–C2": 2.36, "Mo1–C4": 2.34, "C2–C4": 1.42, "Mo1–C6": 2.29, "C4–C6": 1.43, "Mo1–C8": 2.27, "C6–C8": 1.44, "Mo1–C10": 2.32, "C2–C10": 1.42, "C8–C10": 1.45, "C12–C13": 1.51, "C13–C15": 1.48, "C15–C17": 1.42, "C12–C19": 1.45, "C17–C19": 1.4}, "bader_charge_e": -1.11, "bader_charges_e": {"Mo1": 0.58, "C2": -0.12, "C4": -0.13, "C6": -0.13, "C8": -0.21, "C10": -0.12, "C12": -0.56, "C13": -0.52, "C15": -0.18, "C17": -0.04, "C19": -0.1}, "work_function_eV": {"clean": 4.45, "with_it": 3.91}, "d_band_centre_of_the_bonded_atoms_when_clean_eV": -0.11, "largest_move_of_a_slab_atom_Å": 0.27, "wavenumbers_cm-1": "25 72 78 111 139 156 169 174 189 193 257 284 324 355 361 540 571 576 579 676 761 770 778 787 789 805 811 819 844 864 866 917 921 943 976 993 1021 1041 1044 1061 1087 1100 1146 1211 1262 1306 1345 1364 1373 1390 1392 2785 2851 3072 3087 3110 3123 3132 3142 3145", "structure_Å": "Mo1 0.00 0.00 1.84; C2 -0.43 0.68 4.05; H3 0.28 1.31 4.59; C4 -0.41 -0.74 4.02; H5 0.30 -1.38 4.54; C6 -1.46 -1.18 3.16; H7 -1.75 -2.21 2.96; C8 -2.13 -0.01 2.65; H9 -3.14 -0.01 2.18; C10 -1.47 1.15 3.21; H11 -1.77 2.18 3.05; C12 2.65 1.17 1.68; C13 2.51 2.68 1.70; H14 1.56 3.10 2.07; C15 3.72 3.23 2.36; H16 3.77 4.24 2.77; C17 4.42 2.13 2.90; H18 5.32 2.20 3.51; C19 3.83 0.92 2.48; H20 4.23 -0.07 2.69; Si(s) -0.53 1.59 0.12; Si(s) -0.54 -1.52 0.06; Mo(s) -2.74 0.00 0.00; Mo(s) 1.75 0.03 -0.08; Si(s) 4.06 1.21 -0.04; Si(s) 1.67 2.76 -0.16; Mo(s) 3.97 3.90 -0.02"}}, "notes": ["Whatever has over nine atoms other than H is in a wider cell than the rest. Each energy is taken against its own cell's clean slab."], "doubts": ["Some of these results are doubtful; see the notes after them."], "notes_on_the_results": {"doubts": ["Mo(cyclo[CCHCHCHCH])(Cp)* has a ring that lies on the slab, and holds its Mo by only one carbon, so it's well on the way to splitting.", "On a rigid slab the saddle has no imaginary mode, so its lowest one is left out of the rates."]}, "run_times": ["a search for a fragment's poses with the learned potential PET-MAD (128 atoms): 1,182 s on 16 vCPUs (AMD EPYC).", "a search for a step's saddles with the learned potential PET-MAD (128 atoms): 2,839 s on 16 vCPUs (Intel Xeon).", "rev-vdW-DF2 search for a saddle and its ends in our DFT code, with the learned potential PET-MAD choosing the steps (128 atoms): 1,087 s on 16 vCPUs (Intel Xeon).", "rev-vdW-DF2 relaxation of a slab in our DFT code (108 atoms): 53 s on 16 vCPUs (Intel Xeon).", "rev-vdW-DF2 single point on a slab in our DFT code, with a search for lower electronic states, 3 runs (108 to 128 atoms): 39 to 999 s each on 16 vCPUs (AMD EPYC, Intel Xeon).", "r²SCAN+rVV10 single point on a slab in our DFT code, with a search for lower electronic states, 2 runs (108 to 128 atoms): 198 to 594 s each on 16 vCPUs (AMD EPYC, Intel Xeon).", "optB88-vdW single point on a slab in our DFT code, with a search for lower electronic states, 2 runs (108 to 128 atoms): 71 to 76 s each on 16 vCPUs (AMD EPYC).", "RPBE single point on a slab in our DFT code, with a search for lower electronic states, 2 runs (108 to 128 atoms): 95 to 125 s each on 16 vCPUs (Intel Xeon).", "searches for saddles and their ends with a learned potential, and not DFT (128 atoms): 33 s on one shared H100.", "rev-vdW-DF2 force constants of an adsorbate by finite differences in our DFT code, 4 runs (128 atoms): 1,143 to 1,946 s each on 16 vCPUs (Intel Xeon)."]}